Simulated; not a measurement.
{"formula": "La3Ir2Al4", "space_group": "C2/m", "property": "Mössbauer parameters", "of": {"nucleus": "193Ir"}, "method": {"name": "r²SCAN", "program": "dft", "known_error": "These runs use's own PAW data, which differ from the ground state's."}, "notes": ["Spin–orbit coupling is left out, which can move the gradients at and beside Ir. In our tests it moved some heavy elements' by next to nothing, and Bi's in Bi₂Se₃ by over half."], "structure": {"cell": {"a": 10.761, "b": 4.611, "c": 8.437, "beta": 100.27}, "sites": [["La", "2a", 0, 0, 0], ["La", "4i", 0.394, 0, 0.2975], ["Ir", "4i", 0.3099, 0, 0.6266], ["Al", "4i", 0.1134, 0, 0.4164], ["Al", "4i", 0.2828, 0, 0.9101]], "relaxed_in": "r²SCAN", "starting_structure": "a calculated one from the Alexandria database"}, "values": {"sites": {"Ir": {"isomer_shift_mm_per_s": 0.94, "quadrupole_splitting_mm_per_s": 1.86, "Vzz_1e21_V_per_m2": 11.1, "asymmetry": 0.72, "Vzz_axis": "at 87° to its shortest bond (to Al)"}}}, "ground_state": {"method": "r²SCAN", "program": "dft", "energy_above_hull_meV_per_atom": 86, "magnetic_order": "none"}, "notes_on_the_results": {"notes": ["The parameters are for atoms at rest. Velocities are for the γ ray of 73 keV. The splitting has the sign of eQVzz, for the ground level's tabulated quadrupole moment Q of +751 mb (Stone, IAEA, INDC(NDS)-0833, 2021).", "By Löwdin's projections in the DFT code, Ir's d orbitals hold 8.14 electrons, and dxy + dx²−y² − (dxz + dyz)/2 − dz² is −0.02, with z along the axis of Vzz. These counts move charge from anions to cations, so they compare only between sites with like neighbours, and to about 0.03 electron. A positive imbalance makes Vzz more positive, but uneven p orbitals, which aren't counted, often outweigh it.", "The isomer shift is against Ir metal, from the density at the nucleus by a straight line that is fitted to the measured shifts of 7 sites. So few sites make the known error itself unsure, and five of them are complex ions, which we calculated in salts of our own choice."]}, "run_times": {"this_property": ["r²SCAN single point with electric field gradients (9 atoms, 1,920 k-points): 2.8 min on 4 vCPUs (Intel Xeon).", "r²SCAN single point with electric field gradients on a coarser k-mesh as a check (9 atoms, 960 k-points): 55 s on 4 vCPUs (Intel Xeon).", "r²SCAN single point (9 atoms, 450 k-points): 18 s on 16 vCPUs (Intel Xeon).", "Together these used 20 vCPU-minutes."]}}